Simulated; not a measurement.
{"series": "Ions by the loss of F from MF2(OH)2, in the gas", "what_changes": "the central atom, M", "about": "These values are gathered from the members' own records, and the series may have further members that aren't given here. A pair of members is compared in the methods that have both. The methods disagree on it if two put it in opposite orders, each by more than any stated margin, and it's otherwise too close to tell if one is within that margin. Signs are counted likewise. A percentage is null where the mean size is within the margin. Agreement between methods doesn't show that they're right.", "quantities": [{"quantity": "the threshold at 0 K of dissociative attachment, with the electron on what is lost, in eV", "methods_and_checks": ["A threshold is the least energy that an electron has to bring for the parts at rest, with no barrier or resonance calculated, and a negative one means that the step gives out energy. Single points in PySCF, in a triple-zeta basis with diffuse functions (quadruple zeta for CCSD(T)), on ωB97X-D3(BJ) structures, with a shared spin–orbit shift and, unless the value is vertical, zero-point energy. A member may never have been made. Each ion has the lowest form that any start reached. Other isomers weren't searched for, and may lie lower. Thresholds of attachment aren't checked against measurements."], "members": [{"member": "e⁻ + TiF2(OH)2 → TiF(OH)2 + F⁻", "ωB97M-V": 2.27, "PBE0-D3(BJ)": 2.42, "r²SCAN-D4": 2.75, "B2GP-PLYP-D3(BJ)": 2.39, "CCSD(T)": 2.45}, {"member": "e⁻ + ZrF2(OH)2 → ZrF(OH)2 + F⁻", "ωB97M-V": 3.37, "PBE0-D3(BJ)": 3.34, "r²SCAN-D4": 3.39, "B2GP-PLYP-D3(BJ)": 3.34, "CCSD(T)": 3.38}, {"member": "e⁻ + HfF2(OH)2 → HfF(OH)2 + F⁻", "ωB97M-V": 3.62, "PBE0-D3(BJ)": 3.54, "r²SCAN-D4": 3.61, "B2GP-PLYP-D3(BJ)": 3.57, "CCSD(T)": 3.6}, {"member": "e⁻ + SiF2(OH)2 → SiF(OH)2 + F⁻", "ωB97M-V": 3.73, "PBE0-D3(BJ)": 3.55, "r²SCAN-D4": 3.57, "B2GP-PLYP-D3(BJ)": 3.63, "CCSD(T)": 3.76}, {"member": "e⁻ + GeF2(OH)2 → GeF(OH)2 + F⁻", "ωB97M-V": 2.02, "PBE0-D3(BJ)": 2.0, "r²SCAN-D4": 1.99, "B2GP-PLYP-D3(BJ)": 2.06, "CCSD(T)": 2.21}, {"member": "e⁻ + SnF2(OH)2 → SnF(OH)2 + F⁻", "ωB97M-V": 1.36, "PBE0-D3(BJ)": 1.32, "r²SCAN-D4": 1.32, "B2GP-PLYP-D3(BJ)": 1.32, "CCSD(T)": 1.5}], "agreement": {"margin": 0.05, "all methods": {"on_each_member's_sign": {"agree": 6, "disagree": 0}, "on_each_pair's_order": {"agree": 14, "disagree": 0, "too_close_to_tell": 1}}, "PBE0-D3(BJ) against ωB97M-V": {"on_each_member's_sign": {"agree": 6, "disagree": 0}, "on_each_pair's_order": {"agree": 14, "disagree": 0, "too_close_to_tell": 1}, "mean_difference": -0.0333, "mean_absolute_difference_as_percent_of_the_mean_size": 3.1, "mean_absolute_difference_in_changes_between_members_as_percent_of_their_mean_size": 10.4}, "r²SCAN-D4 against ωB97M-V": {"on_each_member's_sign": {"agree": 6, "disagree": 0}, "on_each_pair's_order": {"agree": 14, "disagree": 0, "too_close_to_tell": 1}, "mean_difference": 0.0433, "mean_absolute_difference_as_percent_of_the_mean_size": 4.5, "mean_absolute_difference_in_changes_between_members_as_percent_of_their_mean_size": 19.2}, "B2GP-PLYP-D3(BJ) against ωB97M-V": {"on_each_member's_sign": {"agree": 6, "disagree": 0}, "on_each_pair's_order": {"agree": 15, "disagree": 0}, "mean_difference": -0.01, "mean_absolute_difference_as_percent_of_the_mean_size": 2.3, "mean_absolute_difference_in_changes_between_members_as_percent_of_their_mean_size": 7.8}, "CCSD(T) against ωB97M-V": {"on_each_member's_sign": {"agree": 6, "disagree": 0}, "on_each_pair's_order": {"agree": 15, "disagree": 0}, "mean_difference": 0.0883, "mean_absolute_difference_as_percent_of_the_mean_size": 3.5, "mean_absolute_difference_in_changes_between_members_as_percent_of_their_mean_size": 9.4}}}, {"quantity": "the threshold at 0 K of dissociative ionisation, in eV", "methods_and_checks": ["A threshold is the least energy that an electron has to bring for the parts at rest, with no barrier or resonance calculated, and a negative one means that the step gives out energy. Single points in PySCF, in a triple-zeta basis with diffuse functions (quadruple zeta for CCSD(T)), on ωB97X-D3(BJ) structures, with a shared spin–orbit shift and, unless the value is vertical, zero-point energy. A member may never have been made. Each ion has the lowest form that any start reached. Other isomers weren't searched for, and may lie lower. The check that follows covers only the members that are marked as within it. On 16 measured thresholds of dissociative ionisation (of halomethanes, three hydrides and three carbonyls), ωB97M-V is off by a mean of 0.25 eV (2.1%), which passes the limit of 3% that was set beforehand, as do its trends."], "members": [{"member": "e⁻ + TiF2(OH)2 → TiF(OH)2⁺ + F + 2 e⁻", "ωB97M-V": 13.67, "PBE0-D3(BJ)": 13.57, "r²SCAN-D4": 13.73, "B2GP-PLYP-D3(BJ)": 13.64, "CCSD(T)": 13.75}, {"member": "e⁻ + ZrF2(OH)2 → ZrF(OH)2⁺ + F + 2 e⁻", "ωB97M-V": 13.5, "PBE0-D3(BJ)": 13.36, "r²SCAN-D4": 13.47, "B2GP-PLYP-D3(BJ)": 13.52, "CCSD(T)": 13.58}, {"member": "e⁻ + HfF2(OH)2 → HfF(OH)2⁺ + F + 2 e⁻", "ωB97M-V": 13.82, "PBE0-D3(BJ)": 13.67, "r²SCAN-D4": 13.83, "B2GP-PLYP-D3(BJ)": 13.84, "CCSD(T)": 13.87}, {"member": "e⁻ + SiF2(OH)2 → SiF(OH)2⁺ + F + 2 e⁻", "ωB97M-V": 14.38, "PBE0-D3(BJ)": 14.31, "r²SCAN-D4": 14.42, "B2GP-PLYP-D3(BJ)": 14.38, "CCSD(T)": 14.52}, {"member": "e⁻ + GeF2(OH)2 → GeF(OH)2⁺ + F + 2 e⁻", "ωB97M-V": 13.78, "PBE0-D3(BJ)": 13.67, "r²SCAN-D4": 13.8, "B2GP-PLYP-D3(BJ)": 13.79, "CCSD(T)": 13.9}, {"member": "e⁻ + SnF2(OH)2 → SnF(OH)2⁺ + F + 2 e⁻", "ωB97M-V": 13.4, "PBE0-D3(BJ)": 13.25, "r²SCAN-D4": 13.39, "B2GP-PLYP-D3(BJ)": 13.36, "CCSD(T)": 13.49}], "agreement": {"margin": 0.05, "all methods": {"on_each_member's_sign": {"agree": 6, "disagree": 0}, "on_each_pair's_order": {"agree": 14, "disagree": 0, "too_close_to_tell": 1}}, "PBE0-D3(BJ) against ωB97M-V": {"on_each_member's_sign": {"agree": 6, "disagree": 0}, "on_each_pair's_order": {"agree": 14, "disagree": 0, "too_close_to_tell": 1}, "mean_difference": -0.12, "mean_absolute_difference_as_percent_of_the_mean_size": 0.9, "mean_absolute_difference_in_changes_between_members_as_percent_of_their_mean_size": 9.7}, "r²SCAN-D4 against ωB97M-V": {"on_each_member's_sign": {"agree": 6, "disagree": 0}, "on_each_pair's_order": {"agree": 14, "disagree": 0, "too_close_to_tell": 1}, "mean_difference": 0.015, "mean_absolute_difference_as_percent_of_the_mean_size": 0.2, "mean_absolute_difference_in_changes_between_members_as_percent_of_their_mean_size": 10.2}, "B2GP-PLYP-D3(BJ) against ωB97M-V": {"on_each_member's_sign": {"agree": 6, "disagree": 0}, "on_each_pair's_order": {"agree": 14, "disagree": 0, "too_close_to_tell": 1}, "mean_difference": -0.00333, "mean_absolute_difference_as_percent_of_the_mean_size": 0.1, "mean_absolute_difference_in_changes_between_members_as_percent_of_their_mean_size": 7.7}, "CCSD(T) against ωB97M-V": {"on_each_member's_sign": {"agree": 6, "disagree": 0}, "on_each_pair's_order": {"agree": 14, "disagree": 0, "too_close_to_tell": 1}, "mean_difference": 0.0933, "mean_absolute_difference_as_percent_of_the_mean_size": 0.7, "mean_absolute_difference_in_changes_between_members_as_percent_of_their_mean_size": 9.7}}}, {"quantity": "the threshold at 0 K of dissociative attachment, with the electron on what remains, in eV", "methods_and_checks": ["A threshold is the least energy that an electron has to bring for the parts at rest, with no barrier or resonance calculated, and a negative one means that the step gives out energy. Single points in PySCF, in a triple-zeta basis with diffuse functions (quadruple zeta for CCSD(T)), on ωB97X-D3(BJ) structures, with a shared spin–orbit shift and, unless the value is vertical, zero-point energy. A member may never have been made. Each ion has the lowest form that any start reached. Other isomers weren't searched for, and may lie lower. Thresholds of attachment aren't checked against measurements."], "members": [{"member": "e⁻ + TiF2(OH)2 → TiF(OH)2⁻ + F", "note": "In the reference determinant of CCSD(T), TiF(OH)2⁻ is a mixture of spins (⟨S²⟩ is 0.47, against 0.00 for a pure singlet), which makes CCSD(T) less sure.", "ωB97M-V": 5.2, "PBE0-D3(BJ)": 5.34, "r²SCAN-D4": 5.69, "B2GP-PLYP-D3(BJ)": 5.41, "CCSD(T)": 5.38}, {"member": "e⁻ + ZrF2(OH)2 → ZrF(OH)2⁻ + F", "ωB97M-V": 6.25, "PBE0-D3(BJ)": 6.14, "r²SCAN-D4": 6.31, "B2GP-PLYP-D3(BJ)": 6.19, "CCSD(T)": 6.12}, {"member": "e⁻ + HfF2(OH)2 → HfF(OH)2⁻ + F", "ωB97M-V": 6.27, "PBE0-D3(BJ)": 6.13, "r²SCAN-D4": 6.35, "B2GP-PLYP-D3(BJ)": 6.24, "CCSD(T)": 6.17}, {"member": "e⁻ + SiF2(OH)2 → SiF(OH)2⁻ + F", "ωB97M-V": 5.28, "PBE0-D3(BJ)": 5.25, "r²SCAN-D4": 5.45, "B2GP-PLYP-D3(BJ)": 5.42, "CCSD(T)": 5.45}, {"member": "e⁻ + GeF2(OH)2 → GeF(OH)2⁻ + F", "ωB97M-V": 2.42, "PBE0-D3(BJ)": 2.46, "r²SCAN-D4": 2.56, "B2GP-PLYP-D3(BJ)": 2.56, "CCSD(T)": 2.65}, {"member": "e⁻ + SnF2(OH)2 → SnF(OH)2⁻ + F", "ωB97M-V": 1.35, "PBE0-D3(BJ)": 1.34, "r²SCAN-D4": 1.44, "B2GP-PLYP-D3(BJ)": 1.31, "CCSD(T)": 1.45}], "agreement": {"margin": 0.05, "all methods": {"on_each_member's_sign": {"agree": 6, "disagree": 0}, "on_each_pair's_order": {"agree": 13, "disagree": 1, "too_close_to_tell": 1}}, "PBE0-D3(BJ) against ωB97M-V": {"on_each_member's_sign": {"agree": 6, "disagree": 0}, "on_each_pair's_order": {"agree": 13, "disagree": 1, "too_close_to_tell": 1}, "mean_difference": -0.0183, "mean_absolute_difference_as_percent_of_the_mean_size": 1.8, "mean_absolute_difference_in_changes_between_members_as_percent_of_their_mean_size": 5.2}, "r²SCAN-D4 against ωB97M-V": {"on_each_member's_sign": {"agree": 6, "disagree": 0}, "on_each_pair's_order": {"agree": 13, "disagree": 1, "too_close_to_tell": 1}, "mean_difference": 0.172, "mean_absolute_difference_as_percent_of_the_mean_size": 3.8, "mean_absolute_difference_in_changes_between_members_as_percent_of_their_mean_size": 6.8}, "B2GP-PLYP-D3(BJ) against ωB97M-V": {"on_each_member's_sign": {"agree": 6, "disagree": 0}, "on_each_pair's_order": {"agree": 13, "disagree": 0, "too_close_to_tell": 2}, "mean_difference": 0.06, "mean_absolute_difference_as_percent_of_the_mean_size": 2.3, "mean_absolute_difference_in_changes_between_members_as_percent_of_their_mean_size": 5.7}, "CCSD(T) against ωB97M-V": {"on_each_member's_sign": {"agree": 6, "disagree": 0}, "on_each_pair's_order": {"agree": 14, "disagree": 0, "too_close_to_tell": 1}, "mean_difference": 0.075, "mean_absolute_difference_as_percent_of_the_mean_size": 3.4, "mean_absolute_difference_in_changes_between_members_as_percent_of_their_mean_size": 7.5}}}]}